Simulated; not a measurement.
{"formula": "MoNi8Ir2", "space_group": "P-1", "property": "Mössbauer parameters", "of": {"nucleus": "193Ir"}, "method": {"name": "r²SCAN", "program": "dft", "known_error": "These runs use the DFT code's usual PAW data, as the ground state did."}, "notes": ["The hyperfine field rests on the calculated magnetic order, leaves out its orbital and dipolar parts, which can be as large, and isn't given as a value. It has hardly been tested at this nucleus, and may be several times off.", "Spin–orbit coupling is left out, which can move the gradients at and beside Ir. In our tests it moved some heavy elements' by next to nothing, and Bi's in Bi₂Se₃ by over half.", "The gradients are those of the magnetic state, whose order, uneven filling of the orbitals or slight distortion can give a site a gradient or an asymmetry that the structure's symmetry forbids.", "The remaining notes are on the crystal's structure and ground state.", "r²SCAN can give a metal moments that are too large, or that the real one lacks, and can choose the wrong order."], "structure": {"cell": {"a": 4.415, "b": 5.677, "c": 5.694, "alpha": 106.8, "beta": 105.1, "gamma": 97.19}, "sites": [["Mo", "1a", 0, 0, 0], ["Ni", "2i", 0.0899, 0.8181, 0.3616], ["Ni", "2i", 0.2754, 0.4533, 0.0879], ["Ni", "2i", 0.369, 0.2641, 0.4529], ["Ni", "2i", 0.4506, 0.0888, 0.8106], ["Ir", "2i", 0.1841, 0.6344, 0.73]], "relaxed_in": "r²SCAN", "starting_structure": "a calculated one from the Alexandria database"}, "values": {"sites": {"Ir": {"isomer_shift_mm_per_s": 1.1, "quadrupole_splitting_mm_per_s": -0.87, "Vzz_1e21_V_per_m2": -5.41, "asymmetry": 0.54, "Vzz_axis": "at 65° to its shortest bond (to Ni)", "contact_hyperfine_field_T": null}}}, "ground_state": {"method": "r²SCAN", "program": "dft", "energy_above_hull_meV_per_atom": 94, "magnetic_order": "ferromagnetic"}, "notes_on_the_results": {"notes": ["The parameters are for atoms at rest. Velocities are for the γ ray of 73 keV. The splitting has the sign of eQVzz, for the ground level's tabulated quadrupole moment Q of +751 mb (Stone, IAEA, INDC(NDS)-0833, 2021).", "At Ir the calculation gives a contact hyperfine field of −24.7 T, counted as positive along the crystal's net spin moment.", "By Löwdin's projections in the DFT code, Ir's d orbitals hold 8.01 electrons, and dxy + dx²−y² − (dxz + dyz)/2 − dz² is +0.04, with z along the axis of Vzz. These counts move charge from anions to cations, so they compare only between sites with like neighbours, and to about 0.03 electron. A positive imbalance makes Vzz more positive, but uneven p orbitals, which aren't counted, often outweigh it.", "The isomer shift is against Ir metal, from the density at the nucleus by a straight line that is fitted to the measured shifts of 7 sites. So few sites make the known error itself unsure, and five of them are complex ions, which we calculated in salts of our own choice."]}, "run_times": {"this_property": ["r²SCAN single point with electric field gradients (11 atoms, 1,500 k-points, spin-polarised): 2.5 min on 16 vCPUs (Intel Xeon).", "r²SCAN single point with electric field gradients on a coarser k-mesh as a check (11 atoms, 704 k-points, spin-polarised): 2.6 min on 16 vCPUs (Intel Xeon).", "r²SCAN single point (11 atoms, 704 k-points, spin-polarised): 1.8 min on 16 vCPUs (AMD EPYC).", "Together these used 1.8 vCPU-hours."]}}